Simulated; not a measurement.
{"formula": "C26H40O2", "space_group": "P-1", "property": "orbital make-up of the electronic states", "method": {"name": "r²SCAN+rVV10, with Löwdin's projections of the states", "program": "our DFT code", "known_error": "In our tests on 61 crystals, our DFT code and VASP agreed within 0.05 eV on a centre and 1 point on a share nine times in ten, but another choice of orbitals often changes a share by 10 to 60% of itself, and typically moves a centre by 0.1 eV, or by 0.3 for an early metal's d and 0.7 for a metal's p."}, "notes": ["Our DFT code projects the states on free atoms' orbitals, made orthogonal by Löwdin's method, and our own script averages over energy, so counts and shares are approximate.", "A shell's centre is the mean energy of the middle 80% of its filled states, over all its element's atoms, and its marks are the means around their 10% and 90% points. Its count includes its share of the bonds, so a formally empty shell has one too.", "Energies are from the valence-band top, and states are counted down to −12 eV. A shell may have gaps between its marks, so its centre is a mean and needn't be a level. Weight in a distant band can pull a mark far out, and the centre too.", "The shares of the highest filled and the lowest empty state are means over any states that are degenerate with them. Those within 0.3 eV can differ, since a flatter band nearby can outweigh that state.", "The rest of the states lies in shells that aren't named, such as most elements' outer s, or in no orbital, as between the atoms.", "The remaining notes are on the crystal's structure and ground state.", "In a crystal of molecules, the gap in r²SCAN+rVV10 was typically 35 to 45% narrower than by G₀W₀ in our tests."], "caution": "Some of these results are doubtful; see the notes after them.", "structure": {"cell": {"a": 7.19, "b": 8.976, "c": 9.117, "alpha": 63.9, "beta": 90.42, "gamma": 89.3}, "sites": [["C", "2i", 0.0085, 0.2495, 0.4433], ["C", "2i", 0.0392, 0.7989, 0.0149], ["C", "2i", 0.0982, 0.2737, 0.8459], ["C", "2i", 0.1458, 0.3196, 0.3062], ["C", "2i", 0.257, 0.3627, 0.8836], ["C", "2i", 0.2815, 0.8879, 0.5005], ["C", "2i", 0.2904, 0.8869, 0.3497], ["C", "2i", 0.3053, 0.4037, 0.3496], ["C", "2i", 0.3942, 0.4391, 0.7449], ["C", "2i", 0.4189, 0.9649, 0.7075], ["C", "2i", 0.4247, 0.963, 0.5535], ["C", "2i", 0.4469, 0.4751, 0.2139], ["C", "2i", 0.441, 0.9611, 0.2468], ["H", "2i", 0.029, 0.1095, 0.0965], ["H", "2i", 0.0256, 0.361, 0.7341], ["H", "2i", 0.0463, 0.6523, 0.5273], ["H", "2i", 0.074, 0.1532, 0.5541], ["H", "2i", 0.0735, 0.4088, 0.1956], ["H", "2i", 0.098, 0.7022, 0.9859], ["H", "2i", 0.1546, 0.8598, 0.0442], ["H", "2i", 0.1559, 0.1752, 0.8183], ["H", "2i", 0.2001, 0.2201, 0.2792], ["H", "2i", 0.1823, 0.8303, 0.3092], ["H", "2i", 0.1999, 0.4602, 0.913], ["H", "2i", 0.2503, 0.5035, 0.3765], ["H", "2i", 0.304, 0.9074, 0.7876], ["H", "2i", 0.331, 0.2754, 0.9944], ["H", "2i", 0.3216, 0.5287, 0.6345], ["H", "2i", 0.3748, 0.3147, 0.4621], ["H", "2i", 0.377, 0.5635, 0.1011], ["H", "2i", 0.4505, 0.3426, 0.7139], ["H", "2i", 0.4449, 0.9588, 0.1288], ["H", "2i", 0.5029, 0.3754, 0.1874], ["O", "2i", 0.142, 0.8212, 0.6073]], "relaxed_in": "r²SCAN+rVV10", "starting_structure": "a measured one from the Crystallography Open Database"}, "values": {"filled_shells": {"C 2p": {"electrons_per_atom": 3.0, "centre_eV": -5.02, "lower_mark_eV": -9.2, "upper_mark_eV": -2.2}, "H 1s": {"electrons_per_atom": 0.7, "centre_eV": -5.34, "lower_mark_eV": -10.1, "upper_mark_eV": -2.7}, "O 2p": {"electrons_per_atom": 4.3, "centre_eV": -5.08, "lower_mark_eV": -9.3, "upper_mark_eV": -1.6}}, "shares_within_0.3_eV_of_the_valence_band_top_percent": {"C 2p": 80, "O 2p": 17, "H 1s": 2, "the rest": 1}, "shares_within_0.3_eV_of_the_conduction_band_bottom_percent": {"C 2p": 86, "O 2p": 6, "H 1s": 2, "the rest": 5}, "shares_of_the_highest_filled_state_percent": {"C 2p": 79, "O 2p": 18, "H 1s": 2, "the rest": 1}, "shares_of_the_lowest_empty_state_percent": {"C 2p": 87, "O 2p": 5, "H 1s": 3, "the rest": 5}}, "ground_state": {"method": "r²SCAN+rVV10", "program": "our DFT code", "energy_above_hull_meV_per_atom": 90, "magnetic_order": "none"}, "notes_on_the_results": {"notes": ["What a shell has below the lowest energy that is counted, as in the 2s bands of N, O and F, is left out, so its count can be short. That limit may run through a band here, so the marks and centres of H 1s may depend on it.", "The remaining notes are on the crystal's structure and ground state.", "Its volume ends 5% smaller than in the measured structure from which it began. The calculation leaves out thermal and zero-point expansion."]}, "run_times": {"this_property": ["Our DFT code, r²SCAN+rVV10 single point with density of states (68 atoms, 36 k-points, 392-point k-mesh for the density of states): 2.0 min on 16 vCPUs (AMD EPYC)."]}}